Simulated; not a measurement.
{"formula": "Sr2ZnN2", "space_group": "I4/mmm", "property": "dielectric response", "method": {"name": "r²SCAN perturbation theory, at 0 K", "program": "dft", "known_error": "In our tests against measurements, in r²SCAN, electronic permittivities of main-group and closed-shell compounds were typically 4% too high (65 crystals), and static ones under 20 were 4% off (85, mostly measured at room temperature)."}, "notes": ["In our tests on crystals that have gaps under 1.5 eV and no Pb or Bi, the electronic permittivity was up to 40% off.", "The indices and the reflectance, at normal incidence, hold well below the gap and above the vibrations, and the polarisability is by Clausius and Mossotti's relation. A single permittivity is a mean over directions, and the single index and the reflectance follow from the mean electronic permittivity. The principal indices are listed lowest first, and the birefringence is their spread.", "Tensors have x along a and y in the plane of a and b, and a Born tensor is that of the atom at its site's listed position, with a row for each direction of the field.", "The listed frequencies are harmonic, at Γ and transverse, with each degenerate set given once. Stability away from Γ wasn't calculated.", "The remaining notes are on the crystal's structure and ground state.", "The gap in r²SCAN is typically 20 to 30% too narrow, by our tests."], "structure": {"cell": {"a": 3.853, "c": 12.778}, "sites": [["Sr", "4e", 0, 0, 0.3415], ["Zn", "2a", 0, 0, 0], ["N", "4e", 0, 0, 0.1424]], "relaxed_in": "r²SCAN", "starting_structure": "a measured one from the Crystallography Open Database"}, "values": {"static_permittivity": 15.4, "electronic_permittivity": 5.61, "ionic_permittivity": 9.77, "refractive_index": 2.37, "principal_refractive_indices": [2.21, 2.21, 2.658], "birefringence": 0.448, "reflectance_below_the_gap": 0.165, "electronic_polarisability_Å3_per_formula_unit": 13.7, "static_permittivity_tensor": [[15.4, 0, 0], [0, 15.4, 0], [0, 0, 15.5]], "electronic_permittivity_tensor": [[4.89, 0, 0], [0, 4.89, 0], [0, 0, 7.07]], "born_charges_e": [{"site": "Sr", "mean": 2.51, "tensor": [[2.4, 0, 0], [0, 2.4, 0], [0, 0, 2.74]]}, {"site": "Zn", "mean": 0.61, "tensor": [[-0.24, 0, 0], [0, -0.24, 0], [0, 0, 2.31]]}, {"site": "N", "mean": -2.82, "tensor": [[-2.28, 0, 0], [0, -2.28, 0], [0, 0, -3.89]]}], "infrared_active_frequencies_cm-1": [134, 195, 259, 662], "permittivity_that_each_adds": [3.4, 2.02, 3.58, 0.78], "other_optical_frequencies_cm-1": [112, 169, 200, 670], "highest_polar_longitudinal_frequency_cm-1": 770}, "ground_state": {"method": "r²SCAN", "program": "dft", "energy_above_hull_meV_per_atom": 0, "magnetic_order": "none"}, "notes_on_the_results": {"notes": ["Of the 9.77 that the ions add to the mean permittivity, 3.58 comes from the vibration at 259 cm⁻¹ (kinetic energy 85% N and 13% Zn), 3.40 from that at 134 cm⁻¹ (62% Zn and 33% Sr) and 2.02 from that at 195 cm⁻¹ (47% Zn, 35% Sr and 18% N). The polar vibrations' mean frequency, weighted by what each adds and taken over inverse squares, is 182 cm⁻¹.", "The lowest optical vibration's kinetic energy is 92% Sr, and the highest one's 100% N.", "The structure's symmetry forbids piezoelectricity."]}, "run_times": {"this_property": ["r²SCAN DFPT Γ-point phonons, permittivity and Born charges with their ground state (5 atoms, 243 k-points, 400-point k-mesh for the field's response in a reduced basis): 45 s on 16 vCPUs (AMD EPYC)."]}}